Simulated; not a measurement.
{"formula": "ScZrCu2", "space_group": "Cmcm", "property": "relaxed structure and formation energy", "method": {"name": "r²SCAN", "program": "dft", "known_error": "On alloys and other crystals with few anions or none in our tests, it missed measured formation enthalpies by 0.05 eV per atom and volumes by 1.5% on average. Its competing phases and elements may have used any of our builds. Put on one zero, their energies agreed within 0.13 meV per atom in nine of ten, but about one magnetic run in fifty ended in another state."}, "notes": ["A learned potential took the relaxation's first steps, and DFT finished it. No distortion of lower symmetry was looked for, except any that an order of spins or orbitals brings, so the crystal may be unstable against one.", "The hull is built from a list of measured and predicted phases of these elements, in the same method. Most of those were relaxed by a learned potential and then loosely by DFT, which in a few left the potential's cell as it was.", "In our tests the cohesive energies of 22 transition metals missed by 0.4 eV per atom on average, and a compound carries its elements' errors in proportion.", "The states at the Fermi level are averaged over about 0.1 eV.", "A label such as Cu1 counts that element's sites, in the structure's order.", "The formation energy is relative to hcp Sc (ferromagnetic in r²SCAN, unlike the real metal; the moments lower that metal by about 40 meV per Sc atom), ω-Zr (lower in r²SCAN than its usual form) and fcc Cu.", "Our list of phases has no other structure of this formula, so none was compared."], "caution": "Some of these results are doubtful; see the notes after them.", "values": {"formation_energy_eV_per_atom": -0.182, "energy_above_hull_meV_per_atom": 35, "cohesive_energy_eV_per_atom": 4.56, "band_gap_eV": 0.0, "states_at_fermi_level_per_eV_per_atom": 0.61, "unenhanced_sommerfeld_coefficient_mJ_per_K2_per_mol_of_atoms": 1.44, "density_g_per_cm3": 6.34, "volume_Å3_per_atom": 17.23, "magnetic_order": "ferromagnetic", "kind_of_order_is_decided_in_this_method": false, "net_moment_μB_per_formula_unit": 0.49, "dimensions_of_bonding": 3, "is_polar": false, "nearest_neighbours_Å": {"Cu–Cu": 2.67, "Sc–Cu": 2.68, "Zr–Cu": 2.77}, "neighbours": {"Sc": "8 Cu (2 at 2.68, 4 at 2.73 and 2 at 3.17 Å) and 4 Sc (2 at 3.05 and 2 at 3.20 Å)", "Zr": "7 Cu (4 at 2.77, 2 at 2.80 and 1 at 2.86 Å) and 6 Zr (2 at 3.20 and 4 at 3.44 Å)", "Cu1": "4 Cu (2 at 2.67 and 2 at 3.20 Å), 6 Sc (4 at 2.73 and 2 at 3.17 Å) and 2 Zr at 2.80 Å [distorted anticuboctahedron]", "Cu2": "4 Cu (2 at 2.67 and 2 at 3.20 Å), 2 Sc at 2.68 Å and 5 Zr (4 at 2.77 and 1 at 2.86 Å)"}, "shortest_distances_of_other_pairs_Å": {"Sc–Zr": 3.57}, "lowest_mixture_of_other_formulas": [{"formula": "ScCu", "space_group": "Pm-3m", "share_of_atoms": 0.5, "formation_energy_eV_per_atom": -0.27, "structure_is_from": "the Materials Project"}, {"formula": "Zr7Cu10", "space_group": "Cmce", "share_of_atoms": 0.327, "formation_energy_eV_per_atom": -0.183, "structure_is_from": "the Materials Project"}, {"formula": "Zr2Cu", "space_group": "I4/mmm", "share_of_atoms": 0.173, "formation_energy_eV_per_atom": -0.128, "structure_is_from": "the Materials Project"}], "energy_above_that_mixture_meV_per_atom": 35}, "structure": {"cell": {"a": 3.196, "b": 20.103, "c": 4.29}, "sites": [["Sc", "4c", 0, 0.0541, 0.25], ["Zr", "4c", 0, 0.8037, 0.25], ["Cu", "4c", 0, 0.4181, 0.25], ["Cu", "4c", 0, 0.6612, 0.25]], "relaxed_in": "r²SCAN", "before_relaxation": {"source": "a calculated one from the Alexandria database", "space_group": "Cmcm", "cell": {"a": 3.21, "b": 20.178, "c": 4.328}, "sites": [["Sc", "4c", 0, 0.0538, 0.25], ["Zr", "4c", 0, 0.8017, 0.25], ["Cu", "4c", 0, 0.4191, 0.25], ["Cu", "4c", 0, 0.6608, 0.25]]}}, "notes_on_the_results": {"notes": ["The magnetic order is undecided, since the lowest states are too close to rank with confidence. DFT often gives a metal weak moments that the real one lacks, so this one's may not be real."]}, "run_times": {"relaxation_and_ground_state": ["The learned potential PET-MAD, first guess at the structure, which DFT may not use (8 atoms): 11 s on 4 vCPUs (AMD EPYC).", "r²SCAN single point, 7 runs (8 atoms): from 20 s (336 k-points, light settings) to 3.2 min (336 k-points, spin-polarised, light settings) on 4 vCPUs (Intel Xeon), summing to 6.8 min.", "r²SCAN single point, 10 runs (spin-polarised): from 12 s (16 atoms, 168 k-points, light settings) to 4.8 min (32 atoms, 96 k-points, light settings) on 16 vCPUs, summing to 13 min.", "r²SCAN relaxation, 4 runs (spin-polarised): from 29 s (8 atoms, 384 k-points, 6 steps) to 50 s (16 atoms, 360 k-points, 4 steps) on 16 vCPUs, summing to 2.7 min.", "r²SCAN single point with band energies (8 atoms, 720 k-points, bands at 346 k-points, spin-polarised): 36 s on 16 vCPUs (Intel Xeon).", "Together these used 4.7 vCPU-hours."]}}